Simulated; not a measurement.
{"formula": "LiZnSb", "space_group": "F-43m", "property": "dielectric response", "method": {"name": "r²SCAN perturbation theory, at 0 K", "program": "dft", "known_error": "In our tests against measurements, in r²SCAN, electronic permittivities of main-group and closed-shell compounds were typically 4% too high (65 crystals), and static ones under 20 were 4% off (85, mostly measured at room temperature)."}, "notes": ["In our tests on crystals that have gaps under 1.5 eV and no Pb or Bi, the electronic permittivity was up to 40% off.", "The indices and the reflectance, at normal incidence, hold well below the gap and above the vibrations, and the polarisability is by Clausius and Mossotti's relation.", "The listed frequencies are harmonic, at Γ and transverse, with each degenerate set given once. Stability away from Γ wasn't calculated.", "The static permittivity is for a cell that keeps its shape, so it leaves out any part from a piezoelectric strain.", "The values leave out spin–orbit coupling.", "The remaining notes are on the crystal's structure and ground state.", "The gap in r²SCAN is typically 20 to 30% too narrow, by our tests.", "With spin–orbit coupling a gap in r²SCAN is usually too narrow, so it needn't be nearer the real one than the gap without."], "caution": "Some of these results are doubtful; see the notes after them.", "structure": {"cell": {"a": 6.344}, "sites": [["Li", "4a", 0, 0, 0], ["Zn", "4b", 0.5, 0.5, 0.5], ["Sb", "4c", 0.25, 0.25, 0.25]], "relaxed_in": "r²SCAN", "starting_structure": "a calculated one from the Materials Cloud three-dimensional crystals database, as copied in the data set Massive Atomic Diversity"}, "values": {"static_permittivity": 18.2, "electronic_permittivity": 12.5, "ionic_permittivity": 5.7, "refractive_index": 3.53, "principal_refractive_indices": [3.53, 3.53, 3.53], "birefringence": 0.0, "reflectance_below_the_gap": 0.312, "electronic_polarisability_Å3_per_formula_unit": 12.1, "static_permittivity_tensor": [[18.2, 0, 0], [0, 18.2, 0], [0, 0, 18.2]], "electronic_permittivity_tensor": [[12.5, 0, 0], [0, 12.5, 0], [0, 0, 12.5]], "born_charges_e": [{"site": "Li", "mean": 1.11}, {"site": "Zn", "mean": 1.99}, {"site": "Sb", "mean": -3.1}], "infrared_active_frequencies_cm-1": [151, 291], "permittivity_that_each_adds": [3.84, 1.86], "other_optical_frequencies_cm-1": [], "highest_polar_longitudinal_frequency_cm-1": 314}, "ground_state": {"method": "r²SCAN", "program": "dft", "energy_above_hull_meV_per_atom": 10, "magnetic_order": "none"}, "notes_on_the_results": {"notes": ["The k-mesh may be coarse for the vibrations. It wasn't refined further, since a small error in their forces would change the static permittivity by under 4%.", "The least direct gap is only 1.23 eV in r²SCAN, whose gaps are usually too narrow, so the electronic permittivity and the figures that grow with it may be too large. In our tests r²SCAN's ε∞ was 7% above measurement in GaAs, but 29% in Cu₂O, whose band edge has d states.", "Of the 5.70 that the ions add to the mean permittivity, 3.84 comes from the vibration at 151 cm⁻¹ (kinetic energy 66% Zn and 34% Sb) and 1.86 from that at 291 cm⁻¹ (96% Li). The polar vibrations' mean frequency, weighted by what each adds and taken over inverse squares, is 173 cm⁻¹.", "The lowest optical vibration's kinetic energy is 66% Zn and 34% Sb, and the highest one's 96% Li.", "The remaining notes are on the crystal's structure and ground state.", "The crystal lies 10 meV per atom above another structure of this formula, one from Alexandria in space group F-43m too but with its atoms arranged differently.", "Another structure of this formula, one from the Materials Project in space group P6_3mc, lies 6 meV per atom below the crystal."]}, "run_times": {"this_property": ["r²SCAN DFPT Γ-point phonons, permittivity and Born charges with their ground state (3 atoms, 7×7×7 k-mesh, 13×13×13 k-mesh for the density and further k-points of its own for the field's response): 19 s on 4 vCPUs (AMD EPYC 9R45)."]}}